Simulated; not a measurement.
{"formula": "Zr4AlC2", "space_group": "Cmcm", "property": "electric field gradients and quadrupole couplings", "method": {"name": "r²SCAN", "program": "dft", "known_error": "In our tests on 74 crystals, 83 quadrupole couplings of various elements lay typically 10% from the measured ones, and within 25% four times in five, though small ones can be far off."}, "notes": ["The gradients are for atoms at rest. Vzz is the tensor's principal value of largest size. A coupling is the size of eQVzz/h, for the isotope's tabulated quadrupole moment Q (Stone, IAEA, INDC(NDS)-0833, 2021). A site's number counts its element's sites in the structure's order."], "caution": "Some of these results are doubtful; see the notes after them.", "values": {"sites": {"Zr1": {"Vzz_1e21_V_per_m2": 11.8, "asymmetry": 0.2, "isotope": "91Zr", "quadrupole_coupling_size_MHz": 50.0, "highest_NQR_line_MHz": 14.9}, "Zr2": {"Vzz_1e21_V_per_m2": 10.0, "asymmetry": 0.74, "isotope": "91Zr", "quadrupole_coupling_size_MHz": 42.8, "highest_NQR_line_MHz": 11.8}, "Zr3": {"Vzz_1e21_V_per_m2": 3.38, "asymmetry": 0.42, "isotope": "91Zr", "quadrupole_coupling_size_MHz": 14.4, "highest_NQR_line_MHz": 4.18}, "Al": {"Vzz_1e21_V_per_m2": 1.33, "asymmetry": 0.18, "Vzz_axis": "along a", "isotope": "27Al", "quadrupole_coupling_size_MHz": 4.72, "highest_NQR_line_MHz": 1.41}, "C": {"Vzz_1e21_V_per_m2": 0.37, "asymmetry": 0.72}}}, "structure": {"cell": {"a": 3.425, "b": 11.425, "c": 11.982}, "sites": [["Zr", "4a", 0, 0, 0], ["Zr", "4c", 0, 0.4199, 0.25], ["Zr", "8f", 0, 0.261, 0.6051], ["Al", "4c", 0, 0.1098, 0.25], ["C", "8f", 0, 0.3637, 0.0598]], "relaxed_in": "r²SCAN", "starting_structure": "a calculated one from the Alexandria database"}, "ground_state": {"method": "r²SCAN", "program": "dft", "energy_above_hull_meV_per_atom": 62, "magnetic_order": "none"}, "notes_on_the_results": {"notes": ["By Löwdin's projections, Al's p orbital along the axis of Vzz holds 0.79 electrons, and the two across it 0.91 each on average. These counts move charge from anions to cations, so they compare only between sites with like neighbours, and to about 0.03 electron. In our tests an imbalance of under 0.2 electron followed the gradient poorly.", "At Zr1, Zr2, Zr3 and C, a coarser mesh of k-points may change the gradient by up to a quarter, or by 0.04 × 10²¹ V/m² where it is small."]}, "run_times": {"this_property": ["r²SCAN single point with electric field gradients, 2 runs (14 atoms): 8 s (450 k-points) and 14 s (900 k-points) on 16 vCPUs (AMD EPYC).", "r²SCAN single point (14 atoms, 450 k-points): 14 s on 16 vCPUs (AMD EPYC).", "Together these used 9.6 vCPU-minutes."]}}